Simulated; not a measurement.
{"formula": "NaTlFe2Br8", "space_group": "C2/m", "property": "magnetic ground state among collinear orders", "method": {"name": "r²SCAN+U+rVV10 (U = 2.5 eV on Fe)", "program": "dft", "known_error": "On oxides and halides with a U in our tests, it told rightly whether a magnet has a net moment or is an antiferromagnet in 158 of 184, missed measured ordered moments by 0.3 μB on average, and gave an order to 10 of 11 that really have none. Its competing phases and elements may have used any of our builds. Put on one zero, their energies agreed within 0.13 meV per atom in nine of ten, but about one magnetic run in fifty ended in another state."}, "notes": ["The moments are spins alone, and a site's is that within a sphere whose radius is about 0.4 of its atom's shortest bond.", "A label such as Br1 counts that element's sites, in the structure's order.", "The values with spin–orbit coupling rest on a further run, with no atom moved and the spins started along c. All the others leave it out.", "In our tests on five chlorides and bromides, the gap in r²SCAN with a U was up to 1.5 eV too narrow."], "caution": "Some of these results are doubtful; see the notes after them.", "values": {"magnetic_order": "antiferromagnetic", "kind_of_order_is_decided_in_this_method": true, "net_moment_μB_per_formula_unit": 0.0, "site_moments_μB": {"Fe": [3.89, -3.89], "Br1": [0.14, -0.14], "Br2": [0.14, -0.14], "Br3": [0.12, -0.12]}, "with_spin_orbit": {"sizes_of_spin_moments_μB": {"Fe": 3.88}}, "without_it_on_the_same_k_points": {"sizes_of_spin_moments_μB": {"Fe": 3.89}}, "list_of_orders": [{"order": "the ground state's order (spins opposed in all of the Fe–Fe pairs at 5.14 Å, none at 5.45 Å and half at 6.43 Å)", "energy_meV_per_magnetic_atom": -5.3}, {"order": "spins opposed in none of the Fe–Fe pairs at 5.14 Å, none at 5.45 Å and half at 6.43 Å", "energy_meV_per_magnetic_atom": -4.4}, {"order": "spins opposed in all of the Fe–Fe pairs at 5.14 Å, all at 5.45 Å and half at 6.43 Å", "energy_meV_per_magnetic_atom": -4.2}, {"order": "spins opposed in all of the Fe–Fe pairs at 5.14 Å, all at 5.45 Å and all at 6.43 Å", "energy_meV_per_magnetic_atom": -3.6}, {"order": "parallel spins", "energy_meV_per_magnetic_atom": 0}]}, "structure": {"cell": {"a": 10.792, "b": 7.719, "c": 9.659, "beta": 96.49}, "sites": [["Na", "2a", 0, 0, 0], ["Tl", "2c", 0, 0, 0.5], ["Fe", "4i", 0.3984, 0, 0.2282], ["Br", "4i", 0.2686, 0, 0.0178], ["Br", "4i", 0.3051, 0, 0.4357], ["Br", "8j", 0.0293, 0.2527, 0.2297]], "relaxed_in": "r²SCAN+U+rVV10 (U = 2.5 eV on Fe)", "starting_structure": "a calculated one from the Alexandria database"}, "ground_state": {"method": "r²SCAN+U+rVV10", "program": "dft", "energy_above_hull_meV_per_atom": 42}, "notes_on_the_results": {"notes": ["By their coarse meshes of k-points, the list's energies can be several meV off.", "Spins are opposed in all of the Fe–Fe pairs at 5.14 Å and in none at 5.46 Å. The spins form (1 1 −1) layers 1.8 to 3.6 Å apart, two up and two down.", "This is the lowest state found from 18 collinear starts. The list's distances and energies, per Fe, are from rougher runs with fewer k-points, on the structure relaxed from parallel spins. With the two compared states relaxed and with the full k-points, this state lies 5.4 meV per Fe below parallel spins. The list leaves out further states, from −3.2 up.", "In its magnetic order, a distortion shifts atoms by up to 0.02 Å, which is averaged out in the structure that is given."]}}